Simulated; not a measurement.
{"formula": "Sc6PtZn3", "space_group": "P2_1/m", "property": "relaxed structure and formation energy", "method": {"name": "r²SCAN", "program": "dft", "known_error": "On alloys and other crystals with few anions or none in our tests, it missed measured formation enthalpies by 0.05 eV per atom and volumes by 1.5% on average. Its competing phases and elements may have used any of our builds. Put on one zero, their energies agreed within 0.13 meV per atom in nine of ten, but about one magnetic run in fifty ended in another state."}, "notes": ["A learned potential took the relaxation's first steps, and DFT finished it. No distortion of lower symmetry was looked for, except any that an order of spins or orbitals brings, so the crystal may be unstable against one.", "The values with spin–orbit coupling rest on a further run, with no atom moved and the spins started along c. All the others leave it out.", "The hull is built from a list of measured and predicted phases of these elements, in the same method. Most of those were relaxed by a learned potential and then loosely by DFT, which in a few left the potential's cell as it was.", "In our tests the cohesive energies of 22 transition metals missed by 0.4 eV per atom on average, and a compound carries its elements' errors in proportion.", "The states at the Fermi level are averaged over about 0.1 eV.", "A label such as Sc1 counts that element's sites, in the structure's order.", "The formation energy is relative to hcp Sc (ferromagnetic in r²SCAN, unlike the real metal; the moments lower that metal by about 40 meV per Sc atom), fcc Pt and hcp Zn.", "Our list of phases has no other structure of this formula, so none was compared."], "caution": "Some of these results are doubtful; see the notes after them.", "values": {"formation_energy_eV_per_atom": -0.491, "energy_above_hull_meV_per_atom": 75, "cohesive_energy_eV_per_atom": 3.92, "band_gap_eV": 0.0, "states_at_fermi_level_per_eV_per_atom": 0.66, "unenhanced_sommerfeld_coefficient_mJ_per_K2_per_mol_of_atoms": 1.54, "density_g_per_cm3": 5.66, "volume_Å3_per_atom": 19.4, "magnetic_order": "ferromagnetic", "kind_of_order_is_decided_in_this_method": false, "net_moment_μB_per_formula_unit": 0.82, "formation_energy_with_spin_orbit_eV_per_atom": -0.488, "band_gap_with_spin_orbit_eV": 0.0, "states_at_fermi_level_with_spin_orbit_per_eV_per_atom": 0.66, "dimensions_of_bonding": 3, "is_polar": false, "nearest_neighbours_Å": {"Sc–Pt": 2.71, "Sc–Zn": 2.76, "Sc–Sc": 2.97}, "neighbours": {"Sc1": "7 Zn at 2.76 to 3.13 Å and 5 Sc (2 at 3.11, 2 at 3.16 and 1 at 3.27 Å) [anticuboctahedron]", "Sc2": "4 Zn (1 at 2.83, 1 at 2.96 and 2 at 3.10 Å), 3 Pt (2 at 2.88 and 1 at 2.91 Å) and 7 Sc at 3.19 to 3.36 Å", "Sc3": "8 Sc at 2.97 to 3.36 Å and 4 Zn (2 at 2.98, 1 at 2.99 and 1 at 3.31 Å)", "Sc4": "1 Pt at 2.71 Å, 4 Zn (1 at 2.80, 2 at 2.86 and 1 at 3.31 Å) and 7 Sc (6 at 2.97 to 3.17 and 1 at 3.70 Å)", "Sc5": "3 Pt (1 at 2.78 and 2 at 2.90 Å), 4 Zn (1 at 2.89, 2 at 3.07 and 1 at 3.45 Å) and 7 Sc at 3.17 to 3.31 Å", "Sc6": "1 Pt at 2.74 Å, 5 Zn at 2.76 to 3.00 Å and 6 Sc at 3.15 to 3.70 Å", "Pt": "8 Sc at 2.71 to 2.91 Å [cube]", "Zn1": "8 Sc at 2.76 to 3.07 Å and 3 Zn (2 at 3.07 and 1 at 3.10 Å)", "Zn2": "11 Sc at 2.86 to 3.45 Å and 1 Zn at 3.10 Å [anticuboctahedron]", "Zn3": "9 Sc at 2.76 to 3.31 Å and 2 Zn at 3.07 Å"}, "shortest_distances_of_other_pairs_Å": {"Pt–Pt": 3.39, "Pt–Zn": 3.62}, "lowest_mixture_of_other_formulas": [{"formula": "ScZn", "space_group": "Pm-3m", "share_of_atoms": 0.4, "formation_energy_eV_per_atom": -0.407, "structure_is_from": "the Materials Project"}, {"formula": "Sc2Pt", "space_group": "Pnma", "share_of_atoms": 0.3, "formation_energy_eV_per_atom": -1.047, "structure_is_from": "the Materials Project"}, {"formula": "Sc2Zn", "space_group": "Pnma", "share_of_atoms": 0.3, "formation_energy_eV_per_atom": -0.295, "structure_is_from": "OQMD"}], "energy_above_that_mixture_meV_per_atom": 75}, "structure": {"cell": {"a": 8.303, "b": 4.735, "c": 10.372, "beta": 107.96}, "sites": [["Sc", "2e", 0.0331, 0.25, 0.4101], ["Sc", "2e", 0.256, 0.25, -0.0003], ["Sc", "2e", 0.3715, 0.25, 0.3399], ["Sc", "2e", 0.387, 0.25, 0.6295], ["Sc", "2e", 0.6606, 0.25, 0.1817], ["Sc", "2e", 0.8401, 0.25, 0.8313], ["Pt", "2e", 0.5475, 0.25, 0.9004], ["Zn", "2e", 0.0994, 0.25, 0.7157], ["Zn", "2e", 0.7274, 0.25, 0.5272], ["Zn", "2e", 0.9812, 0.25, 0.1267]], "relaxed_in": "r²SCAN", "before_relaxation": {"source": "a calculated one from the Alexandria database", "space_group": "P2_1/m", "cell": {"a": 8.358, "b": 4.754, "c": 10.388, "beta": 107.82}, "sites": [["Sc", "2e", 0.0334, 0.25, 0.4082], ["Sc", "2e", 0.2559, 0.25, 0.0015], ["Sc", "2e", 0.372, 0.25, 0.3387], ["Sc", "2e", 0.3893, 0.25, 0.6276], ["Sc", "2e", 0.6579, 0.25, 0.1815], ["Sc", "2e", 0.8414, 0.25, 0.8273], ["Pt", "2e", 0.5511, 0.25, 0.8989], ["Zn", "2e", 0.1054, 0.25, 0.7158], ["Zn", "2e", 0.7272, 0.25, 0.5256], ["Zn", "2e", 0.9771, 0.25, 0.1221]]}}, "notes_on_the_results": {"notes": ["The magnetic order is undecided, since the lowest states are too close to rank with confidence. DFT often gives a metal weak moments that the real one lacks, so this one's may not be real."]}, "run_times": {"relaxation_and_ground_state": ["The learned potential PET-MAD, first guess at the structure, which DFT may not use (20 atoms): 15 s on 4 vCPUs (AMD EPYC).", "r²SCAN single point (20 atoms, 30 k-points, spin-polarised): 63 s on 4 vCPUs (Intel Xeon).", "r²SCAN single point, 14 runs: from 18 s (20 atoms, 96 k-points, light settings) to 3.7 min (40 atoms, 48 k-points, spin-polarised, light settings) on 16 vCPUs (Intel Xeon), summing to 22 min.", "r²SCAN relaxation (20 atoms, 96 k-points, spin-polarised, 6 steps): 67 s on 16 vCPUs (AMD EPYC).", "r²SCAN single point with band energies (20 atoms, 240 k-points, bands at 191 k-points, spin-polarised): 2.2 min on 16 vCPUs (Intel Xeon).", "r²SCAN single point with density of states (20 atoms, 50 k-points, 400-point k-mesh for the density of states, spin-polarised): 60 s on 16 vCPUs (Intel Xeon).", "r²SCAN+SOC single point with density of states (20 atoms, 50 k-points, 400-point k-mesh for the density of states): 2.6 min on 16 vCPUs (Intel Xeon).", "Together these used 7.7 vCPU-hours."]}}